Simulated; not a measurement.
{"formula": "C4H10N4Si", "space_group": "P2_1", "property": "refractive index and optical absorption", "method": {"name": "r²SCAN+rVV10 by independent particles, moved to HSE06's gap, without excitons, local fields, phonons or spin–orbit coupling", "program": "dft", "known_error": "In our tests on three crystals of molecules or rare-gas atoms the refractive index was 6 to 9% too high, partly because their relaxed cells are denser than the measured ones."}, "notes": ["Local fields, which are strong in a molecule or a molecular ion, would lower the index most along its bonds, and can halve the birefringence.", "The onsets rest on HSE06's gap, which is too narrow in such crystals, and leave out excitons, which lower a real edge and so take back much of that error, or reverse it. In our two tests, that gap lay 0.3 and 0.4 eV above the measured edge of absorption.", "Coordinates of k are in the reciprocal axes of the conventional cell.", "The remaining notes are on the crystal's structure and ground state.", "In a crystal of molecules, the gap in r²SCAN+rVV10 was typically 35 to 45% narrower than by G₀W₀ in our tests."], "structure": {"cell": {"a": 5.889, "b": 10.389, "c": 6.333, "beta": 104.61}, "sites": [["Si", "2a", 0.0648, -0.0021, 0.1986], ["C", "2a", 0.0807, 0.3439, 0.7688], ["C", "2a", 0.1077, 0.644, 0.7802], ["C", "2a", 0.2065, -0.0009, 0.9688], ["C", "2a", 0.4523, 0.915, 0.5547], ["N", "2a", 0.3146, 0.0064, 0.4387], ["N", "2a", 0.3709, 0.4687, 0.3024], ["N", "2a", 0.4023, 0.5969, 0.3329], ["N", "2a", 0.4117, 0.1207, 0.5135], ["H", "2a", -0.0016, 0.2306, 0.2225], ["H", "2a", 0.036, 0.7618, 0.2327], ["H", "2a", 0.141, 0.3414, 0.6193], ["H", "2a", 0.0736, -0.0058, 0.8138], ["H", "2a", 0.1683, 0.6419, 0.6308], ["H", "2a", 0.2331, 0.3321, 0.9075], ["H", "2a", 0.2595, 0.6499, 0.9207], ["H", "2a", 0.323, 0.9162, 0.9796], ["H", "2a", 0.3105, 0.0862, -0.0298], ["H", "2a", 0.4236, 0.813, 0.5319]], "relaxed_in": "r²SCAN+rVV10", "starting_structure": "a measured one from the Crystallography Open Database"}, "values": {"refractive_index_at_long_wavelengths": 1.59, "electronic_permittivity": 2.52, "refractive_index_at_589_nm": 1.6, "refractive_index_at_589_nm_by_polarisation": {"at 33° from c": 1.51, "along b": 1.64, "at 48° from a": 1.66}, "birefringence_at_long_wavelengths": 0.144, "birefringence_at_589_nm": 0.153, "abbe_number": 52, "onset_of_direct_absorption_at_1_per_μm_eV": 6.85, "onset_above_band_gap_eV": 0.01, "onset_of_direct_absorption_at_10_per_μm_eV": 6.98, "direct_absorption_at_589_nm_per_μm": 0, "efficiency_of_an_ideal_solar_cell_0.5_μm_thick_by_direct_absorption_percent": 0.0}, "ground_state": {"method": "r²SCAN+rVV10", "program": "dft", "energy_above_hull_meV_per_atom": 299, "magnetic_order": "none"}, "notes_on_the_results": {"notes": ["Every transition is moved up by 1.26 eV, which makes the least direct gap 6.84 eV, as in HSE06. That is also its band gap, to within 0.02 eV.", "The transition across r²SCAN+rVV10's least direct gap, at a point near k = (0.34, 0, −0.39), is weak: its Kane energy 2|p|²/m is 0.03 eV, as a mean over polarisations. The first transition at that point whose mean Kane energy is 1 eV or more lies 0.54 eV higher.", "Some polarisation reaches 1 per μm at 6.84 eV, and at 6.95 eV all of them do, a spread of 0.11 eV. The first polarisation lies at 40° from c and the last at 15° from a, 80° apart.", "Up to 14 eV, the mean ε₂, smoothed by 0.1 eV, has peaks of 2.6 at 7.4 eV, 3.2 at 8.3 eV, 1.5 at 9.3 eV and 3.5 at 12.5 eV.", "The remaining notes are on the crystal's structure and ground state.", "Its volume ends 6% smaller than in the measured structure from which it began. The calculation leaves out thermal and zero-point expansion."]}, "run_times": {"this_property": ["HSE06 single point with band energies (38 atoms, 12 k-points, bands at 8 k-points): 17 s on 16 vCPUs (AMD EPYC).", "r²SCAN+rVV10 single point with independent-particle optics (38 atoms, 48 k-points, 147 bands, k·p interpolation between the k-points): 37 s on 16 vCPUs (AMD EPYC).", "r²SCAN+rVV10 single point with independent-particle optics (38 atoms, 48 k-points, 1 k-point for the optics, 67 empty bands): 29 s on 16 vCPUs (AMD EPYC).", "Together these used 22 vCPU-minutes."]}}